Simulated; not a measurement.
{"formula": "Sr2Ni3RhSb4", "space_group": "P-4m2", "property": "electric field gradients and quadrupole couplings", "method": {"name": "r²SCAN", "program": "our DFT code", "known_error": "In our tests on 74 crystals, 83 quadrupole couplings of various elements lay typically 10% from the measured ones, and within 25% four times in five, though small ones can be far off."}, "notes": ["The gradients are for atoms at rest. Vzz is the tensor's principal value of largest size. A coupling is the size of eQVzz/h, for the isotope's tabulated quadrupole moment Q (Stone, IAEA, INDC(NDS)-0833, 2021). A site's number counts its element's sites in the structure's order.", "Spin–orbit coupling is left out, which can move the gradients at and beside Sb. In our tests it moved some heavy elements' by next to nothing, and Bi's in Bi₂Se₃ by over half."], "caution": "Some of these results are doubtful; see the notes after them.", "structure": {"cell": {"a": 4.537, "c": 10.212}, "sites": [["Sr", "2g", 0, 0.5, 0.2454], ["Ni", "1a", 0, 0, 0], ["Ni", "2g", 0, 0.5, 0.6201], ["Rh", "1b", 0.5, 0.5, 0], ["Sb", "1c", 0.5, 0.5, 0.5], ["Sb", "1d", 0, 0, 0.5], ["Sb", "2g", 0, 0.5, 0.8717]], "relaxed_in": "r²SCAN", "starting_structure": "a calculated one from the Alexandria database"}, "values": {"sites": {"Sr": {"Vzz_1e21_V_per_m2": -0.67, "asymmetry": 0.29, "isotope": "87Sr", "quadrupole_coupling_size_MHz": 4.95, "highest_NQR_line_MHz": 0.819}, "Ni1": {"Vzz_1e21_V_per_m2": 0.11, "asymmetry": 0.0, "isotope": "61Ni", "quadrupole_coupling_size_MHz": 0.416, "highest_NQR_line_MHz": 0.208}, "Ni2": {"Vzz_1e21_V_per_m2": -1.76, "asymmetry": 0.03, "isotope": "61Ni", "quadrupole_coupling_size_MHz": 6.89, "highest_NQR_line_MHz": 3.45}, "Rh": {"Vzz_1e21_V_per_m2": 0.51, "asymmetry": 0.0}, "Sb1": {"Vzz_1e21_V_per_m2": -21.2, "asymmetry": 0.0, "Vzz_axis": "along c", "isotope": "121Sb", "quadrupole_coupling_size_MHz": 278, "highest_NQR_line_MHz": 83.4}, "Sb2": {"Vzz_1e21_V_per_m2": -21.9, "asymmetry": 0.0, "Vzz_axis": "along c", "isotope": "121Sb", "quadrupole_coupling_size_MHz": 287, "highest_NQR_line_MHz": 86.1}, "Sb3": {"Vzz_1e21_V_per_m2": -1.18, "asymmetry": 0.16, "Vzz_axis": "at right angles to c", "isotope": "121Sb", "quadrupole_coupling_size_MHz": 15.5, "highest_NQR_line_MHz": 4.61}}}, "ground_state": {"method": "r²SCAN", "program": "our DFT code", "energy_above_hull_meV_per_atom": 15, "magnetic_order": "none"}, "notes_on_the_results": {"notes": ["By Löwdin's projections, Sb1's p orbital along the axis of Vzz holds 1.34 electrons, and the two across it 1.09 each on average; Sb2's p orbital along the axis of Vzz holds 1.34 electrons, and the two across it 1.08 each on average; Sb3's p orbital along the axis of Vzz holds 1.18 electrons, and the two across it 1.22 each on average. These counts move charge from anions to cations, so they compare only between sites with like neighbours, and to about 0.03 electron. In our tests such counts followed large changes of a gradient, but not always those of about 10%.", "The gradient at Ni1 and Ni2 is less sure than the known error says. In our repeats of gradients over 0.3 × 10²¹ V/m² that passed our other checks, our DFT code's and VASP's sizes differed by over a quarter at 17 of 48 sites of Ni and 12 of 44 of Ir, against 4% of all others.", "At Sr, Ni1, Ni2 and Rh, a coarser mesh of k-points may change the gradient by up to a quarter, or by 0.04 × 10²¹ V/m² where it is small."]}, "run_times": {"this_property": ["Our DFT code, r²SCAN single point with electric field gradients, 2 runs (10 atoms): 26 s (968 k-points) and 42 s (1,960 k-points) on 16 vCPUs (AMD EPYC).", "Our DFT code, r²SCAN single point (10 atoms, 432 k-points): 54 s on 4 vCPUs (AMD EPYC).", "Together these used 22 vCPU-minutes."]}}